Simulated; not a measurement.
{"formula": "NbSBr", "space_group": "F-43m", "property": "relaxed structure and formation energy", "method": {"name": "r²SCAN", "program": "dft", "known_error": "On oxides and halides in our tests, it missed measured formation enthalpies by 0.07 eV per atom and volumes by 1% on average. Its competing phases and elements may have used any of our builds. Put on one zero, their energies agreed within 0.13 meV per atom in nine of ten, but about one magnetic run in fifty ended in another state."}, "notes": ["A learned potential took the relaxation's first steps, and DFT finished it. No distortion of lower symmetry was looked for, except any that an order of spins or orbitals brings, so the crystal may be unstable against one.", "The hull is built from a list of measured and predicted phases of these elements, in the same method. Most of those were relaxed by a learned potential and then loosely by DFT, which in a few left the potential's cell as it was.", "In our tests the cohesive energies of 22 transition metals missed by 0.4 eV per atom on average, and a compound carries its elements' errors in proportion.", "The formation energy is relative to bcc Nb, orthorhombic S₈ and solid Br₂.", "Our list of phases has no other structure of this formula, so none was compared.", "The relaxed crystal is itself among the listed phases, one from the Materials Project.", "r²SCAN can choose the wrong magnetic order, or give one to a crystal that really has none."], "caution": "Some of these results are doubtful; see the notes after them.", "values": {"formation_energy_eV_per_atom": -1.253, "energy_above_hull_meV_per_atom": 14, "cohesive_energy_eV_per_atom": 4.83, "band_gap_eV": 0.49, "gap_is_direct": false, "least_direct_gap_eV": 0.84, "density_g_per_cm3": 4.93, "volume_Å3_per_atom": 23.01, "magnetic_order": "ferromagnetic", "kind_of_order_is_decided_in_this_method": false, "net_moment_μB_per_formula_unit": 0.5, "dimensions_of_bonding": 3, "is_polar": false, "nearest_neighbours_Å": {"Nb–S": 2.41, "Nb–Br": 2.83}, "neighbours": {"Nb": "3 S at 2.41 Å, 3 Br at 2.83 Å and 3 Nb at 2.94 Å [NbS₃Br₃ octahedron, angles 78 to 103°]", "S": "3 Nb at 2.41 Å", "Br": "3 Nb at 2.83 Å"}, "lowest_mixture_of_other_formulas": [{"formula": "Nb3SBr7", "space_group": "P3m1", "share_of_atoms": 0.524, "formation_energy_eV_per_atom": -1.199, "structure_is_from": "the Materials Project"}, {"formula": "Nb2S3", "space_group": "P6_322", "share_of_atoms": 0.476, "formation_energy_eV_per_atom": -1.341, "structure_is_from": "our own calculations"}], "energy_above_that_mixture_meV_per_atom": 14}, "structure": {"cell": {"a": 10.337}, "sites": [["Nb", "16e", 0.1005, 0.1005, 0.1005], ["S", "16e", 0.8711, 0.8711, 0.8711], ["Br", "16e", 0.3717, 0.3717, 0.3717]], "relaxed_in": "r²SCAN", "before_relaxation": {"source": "a calculated one from the Materials Project", "space_group": "F-43m", "cell": {"a": 10.394}, "sites": [["Nb", "16e", 0.101, 0.101, 0.101], ["S", "16e", 0.8712, 0.8712, 0.8712], ["Br", "16e", 0.3719, 0.3719, 0.3719]]}}, "notes_on_the_results": {"notes": ["Another state ties with parallel spins, which are shown by convention.", "The lowest orders that were compared lie within 1 meV per magnetic atom of each other, so in this method the crystal would order only below about 10 K, if at all, unless other pairs of spins couple more strongly.", "Through its 3 S and 3 Br, Nb shares edges with 6 Nb.", "The magnetic order is undecided, since the lowest states are too close to rank with confidence.", "A distortion to a lower symmetry strains the crystal by up to 2.2% and shifts atoms by up to 0.10 Å, which is averaged out in the structure that is given. Before that averaging, 3/4 of Nb has 3 S (2 at 2.40 and 1 at 2.42 Å) and 1/4 has 3 S at 2.43 Å.", "The band gap runs from the top of the valence bands at X in the majority spin to the bottom of the conduction bands at X in the other. The least direct gap within one spin lies at a point near k = (0.8, 0.49, 0.12). Here k is in the reciprocal axes of the conventional cell.", "Without a U, the gap in r²SCAN of a compound with moments on an open d shell can be several times too narrow."]}, "run_times": {"relaxation_and_ground_state": ["The learned potential PET-MAD, first guess at the structure, which DFT may not use (12 atoms): 13 s on 4 vCPUs (AMD EPYC).", "r²SCAN single point, 21 runs: from 8 s (12 atoms, 5×5×5 k-mesh, light settings) to 58 s (12 atoms, 4×4×4 k-mesh, spin-polarised, light settings) on 4 vCPUs (Intel Xeon), summing to 8.7 min.", "r²SCAN single point, 6 runs (24 atoms, spin-polarised): from 14 s to 32 s (both of those: 64 k-points, light settings) on 16 vCPUs (Intel Xeon), summing to 2.5 min.", "r²SCAN relaxation, 3 runs (spin-polarised): from 13 s (12 atoms, 5×5×5 k-mesh, 5 steps) to 36 s (24 atoms, 72 k-points, 7 steps) on 16 vCPUs (Intel Xeon), summing to 68 s.", "r²SCAN single point, 2 runs (12 atoms, 50 k-points, spin-polarised, light settings): 36 to 47 s each on 4 vCPUs (Intel Xeon).", "r²SCAN single point with band energies, 2 runs (12 atoms, 5×5×5 k-mesh, spin-polarised): 15 s (bands at 64 k-points) and 15 s (bands at 21 k-points) on 16 vCPUs (Intel Xeon).", "Together these used 1.8 vCPU-hours."]}}